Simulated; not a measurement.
{"material": "A free film of polar orthorhombic (Pca2₁) HfO2 with (110) faces, 4 layers of cations thick, at its crystal's own lattice, bare", "series": ["A free film of polar orthorhombic (Pca2₁) HfO2 with (110) faces, at its crystal's own lattice, bare. What changes is the thickness.", "A free film of HfO2 with faces that come from the fluorite cube's {110}, 4 layers of cations thick, at its crystal's own lattice, bare. What changes is the phase and its face.", "A free film of a compound in the phase polar orthorhombic (Pca2₁) with (110) faces, 4 layers of cations thick, at its crystal's own lattice, bare. What changes is the compound."], "method": "Plane-wave PAW DFT in VASP 6.6.1, with static nuclei and a 600 eV cutoff, on a neutral periodic film of Hf8O16 with 14 Å of vacuum and a dipole correction. It was cut from the crystal's r²SCAN+rVV10 structure (indexed on a cell of 5.225, 5.015 and 5.038 Å at 90.0°, 90.0° and 90.0°), with a face of 5.038 × 7.242 Å at 90.0°. Energies are on a 2×1 k-mesh that is shifted off Γ. Levels are on a 2×2 one with Γ, which can miss a band's edge, and so are HSE06's energies, as differences from r²SCAN+rVV10's. One-shot HSE06 is HSE06's energy and levels on r²SCAN+rVV10's orbitals, without self-consistency. There is no vibrational energy, substrate or electrode. The learned potential PET-MAD, with an electrostatic term of ours, relaxed 399 arrangements of a face on 2 cuts of the crystal, with the inside held, and then 30 whole films. It also relaxed 5 starts made from the forms that like films take at another thickness or strain, in a smaller cell or in a like compound. With steps from PET-MAD, r²SCAN+rVV10 relaxed 2 structures, and this is the lowest that keeps the phase. The others ended -0.18 eV from it. No larger cell was searched, and no other phase unless this film or a like one fell into it. Every atom was free, with no symmetry. The other functionals' values are single points on that structure and on its crystal's. By our own marks, a film keeps its phase if at most a twentieth of its middle layers' bonds break, as few are new, and as vectors they lie within 0.35 Å of the crystal's on average. A bond that moves by over 1.2 Å counts as broken.", "known_errors": ["r²SCAN+rVV10's bare surface energies, as means over Wulff shapes, against 17 measured on oxides, nearly all by calorimetry on powders: 28% off on average (our mark is 25%), and 7 are too large in size; the changes between them are 79% off (mark 50%), and 37 of 49 go the right way. This missed our marks. The measurements disagree too: monoclinic ZrO2 has 3.45 J/m² by its heat of solution (Radha et al., 2009), and 1.93 by that of adsorbing water (Drazin and Castro, 2015).", "r²SCAN+rVV10's shifts of the outer atoms, against 18 from diffraction on TiO2, Al2O3, MgO and ZnO: 64% off on average (our mark is 40%), and 12 are too large in size; 16 of 18 have the right sign. This missed our marks.", "The crystals' ionisation energies in HSE06, one-shot or self-consistent, against 9 from photoemission on oxides and GaN: 7% off on average (our mark is 10%), and 3 are too large in size; the changes between them are 71% off (mark 50%), and 24 of 27 go the right way. This missed our marks.", "A search with twice the effort, from another seed, found a lower form, by over 0.02 J/m², in 0 of 40 bare films that keep their phase. The largest gain was 0.00 J/m², or 0% of their mean surface energy.", "The records give the forms so found, but a film with no such start may have missed as much.", "In PBEsol, Quantum ESPRESSO's energies for each area differ from VASP's by 1.1% on average, in 82 of our bare films.", "On average over the 348 of our bare HfO2 films that had both, one-shot HSE06 differs from self-consistent HSE06 by 0.3% in the energy for each area, +0.05 eV (+0.6%) in the ionisation energy and +0.13 eV (+2.5%) in the gap.", "Another code, our DFT code, with its own PAW files, puts the polar, antipolar and tetragonal crystals' r²SCAN+rVV10 energies over the monoclinic's within 2.1 meV per cation of VASP's, and within 3.5%."], "doubts": ["Some of these results are doubtful; see the notes after them."], "thickness_at_the_crystal's_density_nm": 0.72, "r²SCAN+rVV10_phase": "Of the 34 bonds that its middle has as cut, it has broken 0, and it has made 0 new. As vectors they lie 0.23 Å from the crystal's. The coordination there is 6.6. So it keeps its phase. It is only metastable, as another film that was found lies 0.18 eV a cell (23 meV per cation) lower in r²SCAN+rVV10, at the same lattice. Of the 34 bonds that that one's middle has as cut, it has broken 4, and it has made 3 new. As vectors they lie 0.75 Å from the crystal's. The coordination there is 6.4. So it has left its phase, as it was cut.", "energies": {"about": "The film's energy over that of its crystal, for the area of its two faces, so it's their mean.", "surface_energy_J_per_m2": {"r²SCAN+rVV10": 1.987, "r²SCAN": 1.743, "PBEsol": 1.602, "LDA": 1.794, "one-shot HSE06": 1.591, "HSE06": 1.584, "spread_as_percent_of_the_main_value": 20}, "the_compound's_usual_phase": "monoclinic (P2₁/c)", "the_film's_energy_over_that_phase's_crystal_meV_per_cation": {"r²SCAN+rVV10": 1175.9, "r²SCAN": 1054.2, "PBEsol": 972.1, "LDA": 1070.1, "one-shot HSE06": 977.6, "HSE06": 974.1}, "its_own_crystal's_part_of_that_meV_per_cation": {"r²SCAN+rVV10": 44.8, "r²SCAN": 61.7, "PBEsol": 60.0, "LDA": 48.6, "one-shot HSE06": 71.9, "HSE06": 72.4}}, "r²SCAN+rVV10_stress": {"about": "The film's stress beyond its crystal's, as the mean of its two faces. It's positive where a face would shrink, and x is along the cell's first axis.", "surface_stress_N_per_m": {"xx": -3.07, "yy": 0.95, "xy": -0.01}}, "r²SCAN+rVV10_polarisation": {"cations'_mean_shift_against_the_anions_along_x_y_and_the_normal_A": {"in_the_crystal": [-0.287, 0.0, 0.0], "in_the_film's_middle": [-0.252, 0.0, 0.0]}, "about_that_shift": "The film's is the crystal's, plus the mean change in each middle cation's offset from the centre of the 8 anions that are its nearest in the unstrained crystal.", "that_shift_in_the_middle_along_the_crystal's_as_percent_of_it": 88}, "levels_eV": {"the_top's_vacuum_over_the_bottom's": {"r²SCAN+rVV10": 0.0, "r²SCAN": 0.0, "PBEsol": 0.0, "LDA": 0.0, "HSE06": 0.0}, "about_the_edges": "Against the vacuum beside each face. The film's own edges are its last filled and first empty levels, wherever in the film they lie. The crystal's edges are those of the bulk, placed by the mean potential at the middle layers' cations, so they leave out surface states and confinement.", "the_film's_own_edges": {"r²SCAN+rVV10": {"top": {"ionisation_energy": 6.02, "electron_affinity": 1.73}, "bottom": {"ionisation_energy": 6.03, "electron_affinity": 1.73}, "gap": 4.3}, "one-shot HSE06": {"top": {"ionisation_energy": 6.78, "electron_affinity": 1.51}, "bottom": {"ionisation_energy": 6.78, "electron_affinity": 1.51}, "gap": 5.27}, "HSE06": {"top": {"ionisation_energy": 6.72, "electron_affinity": 1.56}, "bottom": {"ionisation_energy": 6.72, "electron_affinity": 1.57}, "gap": 5.16}}, "the_crystal's_edges": {"r²SCAN+rVV10": {"top": {"ionisation_energy": 6.25, "electron_affinity": 1.24}, "bottom": {"ionisation_energy": 6.25, "electron_affinity": 1.24}, "gap": 5.01}, "one-shot HSE06": {"top": {"ionisation_energy": 7.0, "electron_affinity": 0.73}, "bottom": {"ionisation_energy": 7.0, "electron_affinity": 0.73}, "gap": 6.27}, "HSE06": {"top": {"ionisation_energy": 6.94, "electron_affinity": 0.76}, "bottom": {"ionisation_energy": 6.94, "electron_affinity": 0.76}, "gap": 6.18}}}, "r²SCAN+rVV10_structure": {"about": "Coordinations are Hoppe's effective ones, with their weighted bond lengths. An anion's charge is Bader's, with its hydrogens'. A face's anions are those down to 1.2 Å under its outer layer of cations.", "space_group_within_0.05_A": "P2_1", "its_cut_leaves_two_like_faces": true, "the_crystal": {"coordination": 6.8, "bond_A": 2.131, "bader_charge_e": 2.66, "anions": ["4 O on 3 cations at 2.10 Å, -1.32 e", "4 O on 4 cations at 2.17 Å, -1.34 e"]}, "layers_of_cations_from_the_top": {"coordination": [5.3, 6.6, 6.6, 5.3], "bond_A": [2.06, 2.12, 2.12, 2.06], "bader_charge_e": [2.57, 2.64, 2.64, 2.57]}, "spacings_between_them_A": [1.215, 2.361, 1.215], "their_changes_from_the_crystal's_percent": [-22.6, 15.3, -22.6], "each_face's_anions_and_any_foreign_ones_inside": {"top": ["1 O on 2 cations at 1.99 Å, -1.25 e", "4 O on 3 cations at 2.10 Å, -1.31 e"], "bottom": ["1 O on 2 cations at 1.99 Å, -1.25 e", "4 O on 3 cations at 2.10 Å, -1.31 e"]}, "cell_A": [[5.038, 0.0, 0.0], [0.0, 7.242, 0.0], [0.0, 0.0, 19.8]], "fractional_positions": {"O": "0.4982 0.4815 0.6456; 0.0627 0.0896 0.6448; 0.9783 0.4707 0.6387; 0.5722 0.9658 0.6179; 0.0950 0.7565 0.5792; 0.4835 0.2532 0.5384; 0.5926 0.6455 0.5336; 0.9813 0.2510 0.5335; 0.4813 0.9562 0.4664; 0.0926 0.5615 0.4663; 0.9835 0.9539 0.4615; 0.5951 0.4506 0.4207; 0.0715 0.2413 0.3818; 0.4782 0.7363 0.3612; 0.5624 0.1177 0.3551; 0.9980 0.7255 0.3544", "Hf": "0.7355 0.7032 0.6219; 0.7501 0.2417 0.6200; 0.2414 0.4843 0.5617; 0.2296 0.0145 0.5574; 0.7297 0.1926 0.4425; 0.7412 0.7228 0.4382; 0.2501 0.9655 0.3799; 0.2354 0.5038 0.3780"}}, "notes_on_the_results": {"doubts": ["No barrier towards the lower film was calculated, so this one may only rest on a shoulder on the way there."]}, "run_times": ["a crystal's r²SCAN+rVV10 relaxation in VASP, with steps from PET-MAD, 6 runs (12 atoms): 264 to 519 s each on 8 vCPUs (AMD EPYC).", "a search of the faces with the learned potential PET-MAD, 3 runs (24 atoms): 74 to 176 s each on 16 vCPUs (AMD EPYC, Intel Xeon).", "a film's r²SCAN+rVV10 relaxation in VASP, with steps from PET-MAD, 2 runs (24 atoms): 327 to 582 s each on 8 vCPUs (AMD EPYC).", "relaxations with the learned potential PET-MAD, 4 runs (24 atoms): 19 to 41 s each on 8 vCPUs (AMD EPYC, Intel Xeon).", "a film's single points in VASP, in r²SCAN+rVV10, r²SCAN, PBEsol and the LDA, with Bader's charges by critic2 (24 atoms): 295 s on 8 vCPUs (AMD EPYC).", "a film's one-shot HSE06 single point in VASP, after one in r²SCAN+rVV10 (24 atoms): 236 s on 16 vCPUs (AMD EPYC).", "a film's HSE06 single point in VASP, after one in r²SCAN+rVV10 (24 atoms): 1,068 s on 16 vCPUs (AMD EPYC).", "a crystal's single points in VASP, in r²SCAN+rVV10, r²SCAN, PBEsol and the LDA, with Bader's charges by critic2, 2 runs (12 atoms): 138 to 257 s each on 8 vCPUs (AMD EPYC, Intel Xeon).", "a crystal's one-shot HSE06 single point in VASP, after one in r²SCAN+rVV10, 3 runs (12 atoms): 124 to 135 s each on 8 vCPUs (AMD EPYC, Intel Xeon).", "a crystal's HSE06 single point in VASP, after one in r²SCAN+rVV10, 3 runs (12 atoms): 583 to 1,012 s each on 32 vCPUs (AMD EPYC).", "a crystal's r²SCAN+rVV10 relaxation in VASP, with steps from PET-MAD, 3 runs (12 to 24 atoms): 415 to 482 s each on 16 vCPUs (AMD EPYC).", "a crystal's single points in VASP, in r²SCAN+rVV10, r²SCAN, PBEsol and the LDA, with Bader's charges by critic2 (12 atoms): 176 s on 16 vCPUs (AMD EPYC)."]}